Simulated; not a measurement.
{"material": "amorphous SiO₂/largely crystalline HfO₂ with an oxide layer of 50% Ac and 50% Tl, at 3.6×10¹⁴ cations/cm²", "family": "thinner and thicker dipole layers between amorphous silica and largely crystalline hafnia", "design": {"dopant": "Ac", "codopant": "Tl", "share": 50, "cations": 4}, "added_cations_1e14_per_cm2": {"Ac": 1.81, "Tl": 1.81}, "method": "Learned potentials made this structure. NEP89 quenched the two films, and PET-MAD relaxed them, and then, with every mass set to 25 u, melted the middle of the stack at 5000 K, held it at 3200 K for 4.5 ps, cooled it to 1400 K in 9 ps and then to 100 K, and relaxed it. r²SCAN at 500 eV (PAW, Γ point, dipole correction) then relaxed it for up to 12 steps, towards 0.12 eV/Å. Atoms tagged 0 stayed where the potentials put them, and those tagged 2 moved as one body. The undoped stacks' and crystalline oxides' values were calculated beforehand in the DFT code, with the same PAW files. A threshold shift is the vacuum step of a blank, which is the same stack with a layer of HfO₂, less this stack's. The blank's layer has as many cations as this one. What HSE06 adds to the blank is taken from a blank with eight. No cell was tested for whether bonds still join the silica to the hafnia.", "check_against_measurements": "At this dose the method failed its check. With La, Al and Y, mean shifts from the blank were 0.165 V off, where predicting no shift gives 0.166, though the three came out in the measured order. From the stack with no layer, which wasn't the check's zero, they were 0.05 V off. The measured values were interpolated or scaled from other doses, and the other elements and quantities are unchecked at this one. No measured shift was compared for Ac. No measured shift was compared for Tl.", "limits": "There is no silicon channel, gate metal or fixed charge, and the layer was put at the interface by hand. The potentials have no explicit long-range electrostatics. PET-MAD's energies favour large dipoles more than r²SCAN's do, so it probably exaggerates differences between layers. The slab's free faces can set its gap. The melt's height is fixed by an assumed volume for each oxide, which the added thickness mostly repeats.", "note": "This is one small glass. Its step scatters from glass to glass by 0.6 to 1.2 V, depending on the layer, so only the mean of many is a prediction. A state's shares are as the DFT code divides it among the atoms, and another division would give other shares.", "zero_of_the_shifts": "The blank only adds HfO₂ to HfO₂, which should shift nothing, yet its vacuum step lies 0.21 ± 0.05 V from that of the stack with no layer, for an unknown cause. So the zero of these shifts is unsure by about that much, and those from the blank were mostly more negative than the measured ones.", "threshold_shift_of_all_cells_V": {"mean": -0.551, "standard_error": 0.073, "cells": 127, "mean_from_the_stack_with_no_layer": -0.332}, "r2SCAN": {"vacuum_step_hafnia_less_silica_eV": -1.845, "slab_gap_eV": 3.707, "highest_filled_state_shares": {"Si": 0.03, "O": 0.95, "Hf": 0.01, "Ac": 0.01, "Tl": 0.0}, "lowest_empty_state_shares": {"Si": 0.0, "O": 0.39, "Hf": 0.61, "Ac": 0.0, "Tl": 0.0}, "threshold_shift_V": 0.664, "largest_force_left_eV_per_angstrom": 0.106, "dopants": {"Ac": {"effective_coordination_number": 4.66, "oxygen_bond_angstrom": 2.446, "share_of_its_oxygens_on_Si": 0.62, "share_of_its_oxygens_on_Hf": 0.38}, "Tl": {"effective_coordination_number": 2.02, "oxygen_bond_angstrom": 2.5, "share_of_its_oxygens_on_Si": 0.0, "share_of_its_oxygens_on_Hf": 1.0}}, "Si_O_Si_bridges": 45, "oxygens_on_one_Si": 6, "O_O_bonds": 0}, "structure_from_the_learned_potentials": {"cell_angstrom": [10.5, 10.5, 28.0], "elements": "Si O O O O O O O O O Si Si O Si O O O O O Si O O Si Si Si O O Si O O O O O Si Si Si Si O O O Si O Si O O Si O Si O O O O O O O Si Si O O Si O Si Si O O Si O O O O O Si Hf Hf O Hf Hf O O O Hf O Hf O O O O O O O O O O O Hf Hf O O O O O O O O O O O Hf O O O Hf O Hf Hf O Hf O O Hf O Hf Hf O O Hf O O Hf O O Hf Hf O Hf O O O Hf O Hf O O Hf O O Ac Ac O O Tl Tl", "tags": "01001000000011111010000110011010001111010101011010101011001001100001111011121212221222222221112211222112122112121211121212221112211121211112122111111111", "positions_angstrom": [[1.001, 0.464, 6.2], [0.792, 9.201, 9.933], [0.733, 9.462, 5.573], [10.414, 1.648, 5.858], [2.541, 9.53, 11.955], [9.079, 9.995, 8.537], [3.467, 5.588, 7.412], [7.79, 6.24, 5.212], [2.524, 7.428, 5.587], [0.857, 7.606, 7.525], [3.625, 1.691, 6.664], [9.263, 5.832, 5.794], [9.074, 1.976, 12.322], [4.045, 9.838, 11.54], [7.495, 10.474, 13.022], [6.391, 2.387, 12.344], [8.106, 4.794, 9.714], [1.061, 4.887, 7.761], [10.466, 9.349, 12.487], [0.24, 6.236, 8.155], [2.949, 3.075, 7.15], [9.174, 3.035, 7.891], [0.988, 7.881, 5.922], [9.521, 5.078, 10.507], [3.13, 4.573, 11.284], [4.939, 6.402, 5.264], [7.831, 2.153, 5.834], [9.463, 2.181, 10.785], [10.403, 6.183, 9.707], [4.55, 7.909, 7.344], [5.047, 1.944, 10.054], [6.599, 3.22, 7.891], [0.977, 0.293, 7.806], [2.572, 4.368, 8.024], [7.65, 1.548, 13.034], [0.079, 10.379, 9.089], [0.751, 6.08, 12.478], [7.346, 8.995, 10.404], [10.41, 6.859, 5.202], [5.038, 8.598, 11.918], [3.802, 6.824, 6.379], [8.032, 2.221, 9.991], [9.294, 2.764, 6.268], [10.205, 3.613, 10.588], [5.089, 1.95, 5.996], [6.23, 7.901, 10.961], [2.838, 4.306, 9.66], [7.906, 3.385, 8.869], [3.797, 3.207, 11.933], [3.947, 0.714, 7.897], [4.442, 0.694, 12.305], [9.305, 6.053, 7.419], [10.448, 1.094, 10.146], [6.349, 5.993, 7.374], [1.713, 4.798, 12.151], [4.953, 2.111, 11.675], [7.565, 9.588, 8.868], [6.233, 4.165, 5.437], [1.397, 7.289, 11.627], [6.339, 5.727, 5.767], [6.504, 0.295, 8.642], [4.991, 0.635, 9.105], [1.106, 8.882, 11.505], [2.498, 0.951, 5.752], [7.126, 8.416, 7.849], [6.422, 2.822, 6.304], [9.533, 4.225, 5.542], [9.678, 5.737, 12.002], [5.634, 7.177, 9.655], [4.098, 5.756, 11.718], [4.334, 9.932, 9.962], [5.906, 7.376, 8.079], [1.774, 5.33, 18.211], [8.945, 3.43, 18.688], [9.02, 7.875, 15.759], [8.805, 7.017, 22.369], [5.211, 0.004, 18.447], [1.801, 8.272, 20.785], [3.616, 9.524, 19.218], [1.804, 0.297, 20.98], [3.554, 9.684, 21.269], [5.303, 8.272, 20.787], [7.183, 8.707, 16.514], [0.057, 5.868, 22.793], [3.553, 3.061, 22.74], [8.804, 5.545, 20.983], [0.054, 8.307, 22.742], [5.302, 3.021, 20.784], [7.05, 3.06, 22.739], [7.053, 8.31, 22.744], [3.555, 0.621, 22.793], [4.134, 1.74, 18.622], [3.417, 4.339, 19.221], [5.101, 5.422, 17.693], [3.554, 4.432, 21.268], [0.054, 9.682, 21.271], [3.107, 6.993, 18.552], [5.196, 8.656, 17.44], [0.054, 3.059, 22.738], [7.053, 0.62, 22.798], [1.804, 3.022, 20.784], [10.241, 1.787, 18.716], [0.082, 4.531, 19.143], [3.554, 5.87, 22.796], [1.758, 8.589, 16.285], [8.803, 8.272, 20.787], [5.306, 0.296, 20.979], [8.941, 0.182, 18.647], [7.626, 1.805, 18.451], [5.303, 5.546, 20.98], [0.576, 7.071, 18.032], [7.053, 9.682, 21.273], [7.05, 9.804, 19.108], [1.805, 7.017, 22.367], [5.08, 7.175, 18.697], [8.518, 3.846, 16.781], [7.277, 1.789, 16.366], [8.803, 0.296, 20.984], [1.823, 3.294, 17.445], [5.304, 1.767, 22.367], [5.907, 3.225, 16.774], [8.804, 1.768, 22.368], [5.303, 7.017, 22.369], [7.052, 5.871, 22.793], [7.785, 2.12, 14.536], [5.154, 3.523, 18.639], [8.482, 10.427, 16.736], [0.054, 0.62, 22.794], [1.805, 1.769, 22.367], [1.939, 0.264, 17.695], [0.046, 9.58, 19.158], [1.902, 1.906, 18.722], [7.052, 4.433, 21.268], [1.554, 5.523, 16.247], [0.055, 4.433, 21.268], [7.076, 6.984, 17.626], [7.064, 4.318, 19.137], [5.891, 0.38, 16.596], [6.893, 5.156, 16.673], [1.806, 5.547, 20.977], [0.44, 7.192, 15.972], [3.55, 8.311, 22.739], [8.803, 3.022, 20.785], [1.796, 8.758, 18.382], [6.421, 8.358, 14.81], [6.87, 6.984, 12.098], [4.919, 6.668, 13.702], [8.496, 8.4, 13.312], [6.455, 5.474, 14.868], [0.555, 6.553, 14.0], [2.634, 0.122, 15.256], [0.847, 3.478, 15.092]]}, "structure_after_r2SCAN": {"cell_angstrom": [10.5, 10.5, 28.0], "elements": "Si O O O O O O O O O Si Si O Si O O O O O Si O O Si Si Si O O Si O O O O O Si Si Si Si O O O Si O Si O O Si O Si O O O O O O O Si Si O O Si O Si Si O O Si O O O O O Si Hf Hf O Hf Hf O O O Hf O Hf O O O O O O O O O O O Hf Hf O O O O O O O O O O O Hf O O O Hf O Hf Hf O Hf O O Hf O Hf Hf O O Hf O O Hf O O Hf Hf O Hf O O O Hf O Hf O O Hf O O Ac Ac O O Tl Tl", "tags": "01001000000011111010000110011010001111010101011010101011001001100001111011121212221222222221112211222112122112121211121212221112211121211112122111111111", "positions_angstrom": [[1.001, 0.464, 6.2], [0.778, 9.181, 9.939], [0.733, 9.462, 5.573], [10.414, 1.648, 5.858], [2.576, 9.436, 11.91], [9.079, 9.995, 8.537], [3.467, 5.588, 7.412], [7.79, 6.24, 5.212], [2.524, 7.428, 5.587], [0.857, 7.606, 7.525], [3.625, 1.691, 6.664], [9.263, 5.832, 5.794], [9.025, 1.915, 12.352], [4.082, 9.75, 11.531], [7.482, 10.313, 12.921], [6.372, 2.295, 12.415], [8.103, 4.79, 9.714], [1.061, 4.887, 7.761], [10.52, 9.335, 12.527], [0.24, 6.236, 8.155], [2.949, 3.075, 7.15], [9.174, 3.035, 7.891], [0.988, 7.881, 5.922], [9.514, 5.057, 10.512], [3.126, 4.495, 11.249], [4.939, 6.402, 5.264], [7.831, 2.153, 5.834], [9.426, 2.152, 10.816], [10.4, 6.159, 9.709], [4.55, 7.909, 7.344], [5.046, 1.899, 10.08], [6.599, 3.22, 7.891], [0.977, 0.293, 7.806], [2.572, 4.368, 8.024], [7.618, 1.384, 13.042], [0.076, 10.372, 9.097], [0.759, 6.001, 12.479], [7.369, 8.975, 10.389], [10.41, 6.859, 5.202], [5.084, 8.523, 11.918], [3.802, 6.824, 6.379], [8.016, 2.22, 9.994], [9.294, 2.764, 6.268], [10.175, 3.584, 10.63], [5.089, 1.95, 5.996], [6.276, 7.872, 10.948], [2.818, 4.222, 9.642], [7.906, 3.385, 8.869], [3.8, 3.152, 11.946], [3.947, 0.714, 7.897], [4.434, 0.613, 12.309], [9.305, 6.053, 7.419], [10.427, 1.078, 10.164], [6.349, 5.993, 7.374], [1.718, 4.731, 12.129], [4.945, 2.037, 11.702], [7.565, 9.588, 8.868], [6.233, 4.165, 5.437], [1.354, 7.239, 11.644], [6.339, 5.727, 5.767], [6.504, 0.295, 8.642], [4.988, 0.608, 9.109], [1.118, 8.842, 11.507], [2.498, 0.951, 5.752], [7.126, 8.416, 7.849], [6.422, 2.822, 6.304], [9.533, 4.225, 5.542], [9.674, 5.704, 12.013], [5.654, 7.157, 9.652], [4.093, 5.693, 11.606], [4.368, 9.879, 9.953], [5.906, 7.376, 8.079], [1.69, 4.778, 18.22], [8.886, 2.892, 18.757], [8.941, 7.374, 15.876], [8.747, 6.422, 22.445], [5.147, -0.56, 18.497], [1.744, 7.677, 20.861], [3.584, 8.915, 19.296], [1.747, -0.298, 21.056], [3.496, 9.089, 21.345], [5.246, 7.677, 20.863], [7.142, 8.205, 16.58], [-0.0, 5.273, 22.869], [3.496, 2.466, 22.816], [8.747, 4.95, 21.059], [-0.004, 7.712, 22.818], [5.245, 2.426, 20.86], [6.992, 2.465, 22.815], [6.996, 7.715, 22.82], [3.498, 0.026, 22.869], [4.096, 1.178, 18.679], [3.315, 3.725, 19.286], [5.033, 4.858, 17.792], [3.497, 3.838, 21.345], [-0.004, 9.087, 21.347], [3.044, 6.414, 18.565], [5.119, 8.117, 17.463], [-0.003, 2.464, 22.814], [6.996, 0.025, 22.874], [1.747, 2.427, 20.86], [10.194, 1.252, 18.787], [0.059, 3.948, 19.219], [3.497, 5.275, 22.872], [1.645, 8.107, 16.395], [8.746, 7.677, 20.863], [5.248, -0.299, 21.055], [8.902, -0.347, 18.714], [7.597, 1.274, 18.497], [5.245, 4.952, 21.056], [0.522, 6.524, 18.127], [6.996, 9.088, 21.349], [6.994, 9.261, 19.172], [1.748, 6.422, 22.443], [5.014, 6.64, 18.742], [8.49, 3.358, 16.869], [7.238, 1.257, 16.415], [8.746, -0.299, 21.06], [1.78, 2.735, 17.426], [5.247, 1.172, 22.443], [5.869, 2.68, 16.855], [8.746, 1.173, 22.445], [5.246, 6.422, 22.445], [6.995, 5.276, 22.869], [7.741, 1.774, 14.615], [5.095, 2.973, 18.704], [8.464, 9.928, 16.79], [-0.003, 0.025, 22.87], [1.748, 1.174, 22.443], [1.898, -0.259, 17.842], [-0.027, 9.018, 19.236], [1.858, 1.431, 18.788], [6.995, 3.838, 21.344], [1.294, 4.954, 16.275], [-0.002, 3.838, 21.344], [6.974, 6.453, 17.7], [7.006, 3.755, 19.23], [5.873, -0.157, 16.673], [6.826, 4.628, 16.743], [1.749, 4.952, 21.053], [0.334, 6.706, 16.045], [3.492, 7.716, 22.815], [8.746, 2.427, 20.861], [1.737, 8.205, 18.462], [6.483, 8.058, 14.817], [6.964, 6.915, 12.032], [5.09, 6.404, 13.596], [8.592, 8.274, 13.342], [6.388, 5.04, 14.98], [0.574, 6.412, 14.025], [2.412, -0.284, 15.395], [0.618, 2.933, 15.093]]}, "run_times": ["melt and quench of 2 cells with the learned potential PET-MAD, 64 runs (152 atoms): 2,760 to 8,044 s each on 4 vCPUs (AMD EPYC).", "r²SCAN relaxation, 127 runs (152 atoms): 263 to 1,882 s each on 16 vCPUs (AMD EPYC, Intel Xeon).", "HSE06 single point, 4 runs (152 atoms): 665 to 1,235 s each on 16 vCPUs (AMD EPYC, Intel Xeon)."]}